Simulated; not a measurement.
{"material": "amorphous SiO₂/largely crystalline HfO₂ with an oxide layer of 75% Th and 25% Ge", "family": "dipole layers between amorphous silica and largely crystalline hafnia", "design": {"dopant": "Ge", "codopant": "Th", "share": 75}, "added_cations_1e14_per_cm2": {"Ge": 1.81, "Th": 5.44}, "method": "Learned potentials made this structure. NEP89 quenched the two films, and PET-MAD relaxed them, and then, with every mass set to 25 u, melted the middle of the stack at 5000 K, held it at 3200 K for 4.5 ps, cooled it to 1400 K in 9 ps and then to 100 K, and relaxed it. r²SCAN at 500 eV (PAW, Γ point, dipole correction) then relaxed it for up to 12 steps, towards 0.12 eV/Å. Atoms tagged 0 stayed where the potentials put them, and those tagged 2 moved as one body. The undoped stacks' and crystalline oxides' values were calculated beforehand in the DFT code, with the same PAW files. A threshold shift is the vacuum step of a blank, which is the same stack with a layer of HfO₂, less this stack's.", "check_against_measurements": "This method missed its check: for six elements, differences between mean shifts were 0.32 V off, where 0.25 was allowed and predicting no change gives 0.44. That supports a large change's direction, and not its size. The other quantities are unchecked. No measured shift was compared for Ge. No measured shift was compared for Th.", "limits": "There is no silicon channel, gate metal or fixed charge, and the layer was put at the interface by hand. The potentials have no explicit long-range electrostatics. PET-MAD's energies favour large dipoles more than r²SCAN's do, so it probably exaggerates differences between layers. The slab's free faces can set its gap. The melt's height is fixed by an assumed volume for each oxide, which the added thickness mostly repeats.", "note": "This is one small glass. Its step scatters from glass to glass by 0.6 to 1.2 V, depending on the layer, so only the mean of many is a prediction. A state's shares are as the DFT code divides it among the atoms, and another division would give other shares.", "zero_of_the_shifts": "The blank only adds HfO₂ to HfO₂, which should shift nothing, yet its vacuum step lies 0.26 ± 0.05 V from that of the stack with no layer, for an unknown cause. So the zero of these shifts is unsure by about that much, and those from the blank were mostly more negative than the measured ones.", "threshold_shift_of_all_cells_V": {"mean": -0.305, "standard_error": 0.062, "cells": 126, "mean_from_the_stack_with_no_layer": -0.036}, "r2SCAN": {"vacuum_step_hafnia_less_silica_eV": -0.767, "slab_gap_eV": 4.069, "highest_filled_state_shares": {"O": 0.95, "Si": 0.0, "Hf": 0.05, "Ge": 0.0, "Th": 0.0}, "lowest_empty_state_shares": {"O": 0.51, "Si": 0.02, "Hf": 0.13, "Ge": 0.08, "Th": 0.27}, "threshold_shift_V": -0.734, "largest_force_left_eV_per_angstrom": 0.846, "dopants": {"Ge": {"effective_coordination_number": 4.35, "oxygen_bond_angstrom": 1.788, "share_of_its_oxygens_on_Si": 0.25, "share_of_its_oxygens_on_Hf": 0.5}, "Th": {"effective_coordination_number": 5.89, "oxygen_bond_angstrom": 2.358, "share_of_its_oxygens_on_Si": 0.31, "share_of_its_oxygens_on_Hf": 0.65}}, "Si_O_Si_bridges": 41, "oxygens_on_one_Si": 15, "O_O_bonds": 0}, "structure_from_the_learned_potentials": {"cell_angstrom": [10.5, 10.5, 30.0], "elements": "O Si O O O O Si O O O Si O O O Si O O Si O Si O Si O O O Si O Si Si O Si Si O O O O Si O O O O O Si O O O O O Si Si Si Si O O O O O O O O Si O O Si Si Si O O Si O Si O O Hf O Hf Hf Hf Hf O Hf O Hf Hf O O Hf O Hf O Hf O Hf O O Hf O O O Hf O Hf O O O O O O O O O O Hf O O O O O O O O O O O Hf Hf Hf O Hf O O Hf O O O O Hf O Hf O Hf O O O Ge Th O O O O O O O O O O Th Th Th O Th Ge O O Th O O O", "tags": "010100001001101001000101011101000010001111011110110101011011111010010011112211221221121212112222111112212221122121222111122212211112121112222121111111111111111111111111", "positions_angstrom": [[2.121, 7.28, 5.485], [6.665, 9.167, 10.067], [10.264, 1.556, 8.22], [8.691, 5.592, 11.088], [2.691, 8.242, 7.974], [8.355, 8.876, 7.04], [4.831, 10.38, 6.369], [0.05, 10.174, 6.259], [5.957, 1.511, 11.755], [6.27, 8.581, 8.607], [0.687, 0.964, 6.996], [3.014, 8.633, 11.194], [1.598, 2.471, 9.996], [10.127, 7.461, 5.856], [1.77, 7.713, 11.574], [0.096, 8.623, 8.272], [5.405, 4.219, 6.635], [4.729, 5.141, 10.33], [1.073, 3.748, 7.825], [0.381, 2.865, 8.979], [3.674, 9.359, 5.79], [9.105, 3.996, 11.265], [3.021, 3.514, 5.962], [7.343, 7.8, 10.614], [0.8, 4.905, 5.501], [3.986, 0.284, 19.445], [2.169, 5.324, 15.344], [5.032, 2.77, 12.209], [0.868, 6.426, 6.069], [3.21, 4.607, 10.175], [1.425, 3.586, 6.25], [3.498, 0.993, 8.591], [4.831, 1.484, 5.895], [4.603, 10.494, 7.961], [7.601, 0.02, 10.345], [6.742, 6.724, 6.878], [9.913, 8.779, 6.81], [4.023, 2.496, 8.193], [3.411, 0.507, 10.121], [1.552, 4.038, 12.184], [10.311, 6.859, 14.085], [7.387, 3.702, 15.096], [6.857, 8.356, 7.122], [4.602, 5.622, 13.814], [4.808, 6.467, 11.266], [9.974, 3.815, 9.902], [5.52, 4.035, 11.272], [1.055, 6.288, 7.687], [5.313, 6.645, 12.795], [10.101, 8.35, 13.389], [1.317, 7.613, 8.577], [7.961, 6.867, 11.734], [0.813, 2.128, 5.846], [0.642, 8.703, 12.225], [2.126, 0.716, 7.739], [3.728, 0.03, 12.812], [3.499, 2.499, 11.747], [6.137, 9.443, 6.126], [8.098, 2.725, 11.031], [1.276, 7.177, 10.121], [3.871, 9.974, 11.29], [1.119, 2.068, 14.242], [5.312, 8.147, 13.308], [5.452, 5.758, 7.248], [7.54, 1.266, 11.454], [3.242, 7.932, 6.457], [4.287, 6.706, 6.641], [5.389, 9.506, 10.973], [4.372, 2.923, 6.65], [5.309, 5.519, 8.855], [2.418, 3.444, 11.003], [9.589, 3.956, 12.826], [0.61, 7.377, 19.799], [6.194, 2.965, 20.365], [2.52, 3.282, 22.494], [4.27, 4.696, 22.98], [2.322, 3.328, 20.292], [9.65, 8.863, 20.385], [4.27, 9.944, 22.993], [6.024, 5.808, 22.7], [4.252, 5.758, 19.315], [9.519, 3.279, 22.498], [0.77, 4.694, 22.98], [9.507, 3.439, 20.29], [5.358, 1.248, 19.709], [2.52, 0.556, 22.697], [3.017, 8.852, 17.057], [4.269, 8.57, 24.465], [1.061, 0.779, 18.208], [7.766, 3.321, 24.452], [6.204, 0.526, 17.102], [9.95, 9.543, 14.439], [9.521, 2.028, 24.082], [2.519, 8.53, 22.51], [4.267, 3.324, 24.451], [0.771, 9.942, 22.993], [7.606, 8.173, 15.281], [5.942, 4.471, 19.056], [10.117, 9.959, 18.719], [0.949, 5.128, 13.696], [7.854, 9.805, 20.868], [7.772, 4.694, 22.983], [0.77, 6.128, 24.511], [0.52, 2.326, 19.414], [4.271, 0.885, 24.51], [6.017, 3.284, 22.496], [6.018, 8.532, 22.51], [2.91, 1.558, 19.337], [7.962, 2.239, 19.924], [0.771, 0.884, 24.512], [0.773, 3.323, 24.45], [1.13, 8.266, 16.831], [2.52, 7.275, 24.089], [4.74, 9.909, 18.181], [7.776, 6.128, 24.513], [9.52, 0.551, 22.702], [6.022, 0.557, 22.699], [2.973, 7.237, 18.428], [7.211, 5.328, 17.046], [4.225, 9.699, 20.705], [0.892, 9.681, 20.988], [9.522, 5.806, 22.695], [9.518, 8.528, 22.508], [4.27, 6.13, 24.509], [6.439, 8.887, 19.756], [7.769, 9.942, 22.995], [6.021, 2.032, 24.08], [2.46, 9.76, 18.927], [2.409, 8.264, 20.394], [5.869, 7.071, 19.042], [2.514, 4.645, 18.786], [2.521, 2.033, 24.079], [5.124, 0.031, 15.485], [2.519, 5.809, 22.695], [0.767, 4.427, 20.918], [7.772, 4.658, 20.831], [7.608, 5.759, 19.034], [7.771, 0.883, 24.515], [9.522, 7.275, 24.089], [0.77, 8.57, 24.465], [6.022, 7.277, 24.091], [4.182, 4.129, 20.78], [7.766, 8.568, 24.466], [3.79, 6.861, 20.811], [3.827, 5.892, 15.353], [9.298, 9.246, 16.626], [9.345, 6.903, 17.004], [1.99, 6.553, 12.646], [7.313, 9.636, 18.118], [8.654, 8.033, 12.664], [3.949, 7.544, 15.856], [9.467, 4.85, 18.823], [4.632, 4.733, 16.432], [10.121, 4.44, 15.302], [7.741, 0.456, 15.754], [2.456, 0.312, 16.54], [9.491, 2.175, 14.739], [6.682, 9.713, 13.991], [3.158, 1.33, 14.485], [4.866, 2.712, 13.82], [0.821, 6.151, 17.868], [6.234, 3.966, 16.416], [8.187, 0.832, 12.891], [8.19, 7.56, 19.744], [8.374, 5.91, 15.151], [6.924, 6.188, 12.824], [6.002, 2.463, 17.216], [10.3, 1.133, 16.649]]}, "structure_after_r2SCAN": {"cell_angstrom": [10.5, 10.5, 30.0], "elements": "O Si O O O O Si O O O Si O O O Si O O Si O Si O Si O O O Si O Si Si O Si Si O O O O Si O O O O O Si O O O O O Si Si Si Si O O O O O O O O Si O O Si Si Si O O Si O Si O O Hf O Hf Hf Hf Hf O Hf O Hf Hf O O Hf O Hf O Hf O Hf O O Hf O O O Hf O Hf O O O O O O O O O O Hf O O O O O O O O O O O Hf Hf Hf O Hf O O Hf O O O O Hf O Hf O Hf O O O Ge Th O O O O O O O O O O Th Th Th O Th Ge O O Th O O O", "tags": "010100001001101001000101011101000010001111011110110101011011111010010011112211221221121212112222111112212221122121222111122212211112121112222121111111111111111111111111", "positions_angstrom": [[2.121, 7.28, 5.485], [6.596, 9.367, 9.986], [10.264, 1.556, 8.22], [8.334, 5.639, 10.53], [2.691, 8.242, 7.974], [8.355, 8.876, 7.04], [4.831, 10.38, 6.369], [0.05, 10.174, 6.259], [5.965, 1.605, 11.906], [6.27, 8.581, 8.607], [0.687, 0.964, 6.996], [3.018, 8.642, 11.048], [1.578, 2.418, 10.001], [10.127, 7.461, 5.856], [1.816, 7.71, 11.55], [0.096, 8.623, 8.272], [5.405, 4.219, 6.635], [4.67, 5.109, 10.284], [1.073, 3.748, 7.825], [0.381, 2.865, 8.979], [3.674, 9.359, 5.79], [8.96, 4.198, 11.051], [3.021, 3.514, 5.962], [7.322, 8.128, 10.684], [0.8, 4.905, 5.501], [3.894, -0.12, 18.998], [2.13, 5.106, 15.124], [5.061, 2.894, 12.298], [0.868, 6.426, 6.069], [3.184, 4.503, 10.155], [1.425, 3.586, 6.25], [3.498, 0.993, 8.591], [4.831, 1.484, 5.895], [4.603, 10.494, 7.961], [7.457, 0.274, 10.142], [6.742, 6.724, 6.878], [9.913, 8.779, 6.81], [4.023, 2.496, 8.193], [3.394, 0.597, 10.132], [1.419, 3.921, 12.128], [10.393, 6.902, 14.215], [7.464, 3.274, 14.505], [6.857, 8.356, 7.122], [4.674, 5.495, 13.613], [4.677, 6.488, 11.116], [9.963, 3.85, 9.835], [5.519, 4.077, 11.266], [1.055, 6.288, 7.687], [5.238, 6.64, 12.619], [10.149, 8.287, 13.35], [1.317, 7.613, 8.577], [7.919, 6.886, 11.474], [0.813, 2.128, 5.846], [0.821, 8.733, 12.34], [2.126, 0.716, 7.739], [3.644, 0.04, 12.763], [3.516, 2.582, 11.919], [6.137, 9.443, 6.126], [8.039, 2.846, 11.012], [1.221, 7.192, 10.122], [3.808, 10.005, 11.261], [1.05, 1.866, 14.139], [5.096, 8.115, 13.138], [5.452, 5.758, 7.248], [7.502, 1.376, 11.393], [3.242, 7.932, 6.457], [4.287, 6.706, 6.641], [5.362, 9.669, 10.959], [4.372, 2.923, 6.65], [5.309, 5.519, 8.855], [2.395, 3.375, 11.029], [9.418, 4.541, 12.59], [0.511, 6.848, 19.398], [6.134, 2.624, 19.884], [2.447, 2.831, 22.028], [4.198, 4.245, 22.514], [2.219, 2.937, 19.849], [9.548, 8.275, 19.987], [4.197, 9.493, 22.527], [5.952, 5.357, 22.234], [4.199, 5.303, 18.715], [9.446, 2.828, 22.032], [0.697, 4.243, 22.514], [9.362, 3.015, 19.849], [5.277, 0.9, 19.036], [2.447, 0.105, 22.231], [2.73, 8.487, 16.688], [4.196, 8.119, 23.999], [0.875, 0.312, 18.007], [7.693, 2.87, 23.987], [6.017, 0.267, 16.982], [9.724, 9.544, 14.265], [9.448, 1.577, 23.616], [2.446, 8.079, 22.044], [4.194, 2.873, 23.985], [0.698, 9.491, 22.527], [7.511, 7.92, 14.873], [5.914, 4.066, 18.554], [9.902, 9.494, 18.405], [0.846, 5.13, 13.552], [7.78, 9.307, 20.448], [7.699, 4.243, 22.517], [0.697, 5.677, 24.045], [0.431, 1.878, 19.143], [4.198, 0.434, 24.044], [5.944, 2.833, 22.03], [5.945, 8.081, 22.044], [2.778, 1.1, 19.003], [7.85, 1.817, 19.325], [0.698, 0.433, 24.046], [0.7, 2.872, 23.985], [0.84, 7.865, 16.541], [2.448, 6.824, 23.623], [4.415, 9.618, 17.613], [7.703, 5.677, 24.048], [9.447, 0.1, 22.236], [5.949, 0.106, 22.234], [2.826, 6.784, 17.929], [7.008, 4.83, 16.351], [4.25, 9.308, 20.232], [0.779, 9.185, 20.542], [9.449, 5.355, 22.23], [9.445, 8.077, 22.042], [4.197, 5.678, 24.043], [6.321, 8.237, 19.56], [7.696, 9.491, 22.529], [5.948, 1.581, 23.614], [2.301, 9.284, 18.588], [2.29, 7.737, 19.932], [5.798, 6.632, 18.378], [2.388, 4.2, 18.295], [2.448, 1.582, 23.613], [5.006, -0.106, 15.204], [2.446, 5.358, 22.229], [0.666, 4.034, 20.46], [7.67, 4.157, 20.392], [7.529, 5.364, 18.313], [7.698, 0.432, 24.049], [9.449, 6.824, 23.623], [0.698, 8.119, 23.999], [5.949, 6.826, 23.625], [4.117, 3.721, 20.277], [7.693, 8.117, 24.001], [3.838, 6.464, 20.245], [3.772, 5.711, 15.108], [8.993, 8.852, 16.412], [8.905, 6.524, 16.873], [2.026, 6.487, 12.554], [7.038, 9.184, 17.88], [8.95, 7.699, 12.406], [3.792, 7.392, 15.434], [9.364, 4.33, 18.313], [4.53, 4.546, 16.16], [10.116, 4.359, 15.173], [7.589, 0.173, 15.6], [2.186, -0.018, 16.237], [9.429, 1.772, 14.67], [6.543, 9.621, 13.767], [3.067, 1.195, 14.541], [4.934, 2.916, 13.96], [0.642, 5.647, 17.37], [5.961, 3.502, 15.52], [8.214, 0.748, 12.694], [7.992, 6.95, 19.558], [8.259, 5.612, 14.712], [6.853, 6.243, 12.551], [5.69, 2.168, 16.581], [10.125, 0.84, 16.526]]}, "run_times": ["melt and quench of 2 cells with the learned potential PET-MAD, 64 runs (168 atoms): 3,576 to 6,918 s each on 4 vCPUs (AMD EPYC, Intel Xeon).", "r²SCAN relaxation, 127 runs (168 atoms): 183 to 1,219 s each on 16 vCPUs (AMD EPYC, Intel Xeon).", "HSE06 single point, 4 runs (168 atoms): 518 to 1,259 s each on 16 vCPUs (AMD EPYC, Intel Xeon)."]}